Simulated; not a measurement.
{"formula": "LaSiBO5", "space_group": "P3_1", "property": "point defect", "of": {"defect": "Si vacancy"}, "method": {"name": "HSE06 supercell at one k-point, with the atoms held where r²SCAN left them after a search in PBEsol, and corrected for its size", "program": "VASP 6.6.1, with our DFT code for the band gap and the permittivities, and pydefect 0.10.1 for the correction"}, "notes": ["Charges from +2 to −4 were calculated, in a supercell of 72 atoms whose images lie 9.6 Å apart. There, at one mean-value k-point, away from Γ, VASP relaxed 63 defect structures with PBEsol, and then, with r²SCAN, the best at each charge that the defect held. A relaxation stops, often at its first step in the second functional, once it is predicted to gain under 4 meV more in the first or 8 meV in the second, and that gain is counted. One that runs out of steps may have up to 50 meV left. The size correction (after Kumagai and Oba) uses a static permittivity of 10.4 to 11.8 by axis.", "At a charge of −2 or above, the vacancy's holes can bond the anions around it in many ways. So further starting structures brought those anions together, or moved one towards the empty site. The most promising new structures, if any, were also relaxed in r²SCAN, and count where it finds them clearly lower. A still lower one isn't ruled out. Much of the conduction-band bottom lies on La, whose 4f levels r²SCAN misplaces, so the defect's levels are less sure than usual.", "Each charge's spin was chosen at a k-point that splits degenerate levels, and in PBEsol unless another came close there, so a higher one may be the true one. Only the nearest neighbours are listed, so longer bonds may be left out.", "The remaining notes are on the crystal's structure and ground state.", "The gap in r²SCAN is typically 20 to 30% too narrow, by our tests."], "caution": "Some of these results are doubtful; see the notes after them.", "values": {"host_band_gap_eV": 7.18, "stable_charges": null, "transition_levels": [{"charges": "+2/0", "above_valence_band_eV": 1.38, "below_conduction_band_eV": 5.79}, {"charges": "0/-1", "above_valence_band_eV": 2.29, "below_conduction_band_eV": 4.89}, {"charges": "-1/-4", "above_valence_band_eV": null, "below_conduction_band_eV": null}]}, "structure": {"cell": {"a": 6.89, "c": 6.738}, "sites": [["La", "3a", -0.0008, 0.4093, 0], ["Si", "3a", -0.002, 0.4135, 0.5016], ["B", "3a", 0.1011, 0.1133, 0.3123], ["O", "3a", -0.0513, 0.9476, 0.4518], ["O", "3a", 0.1348, 0.6068, 0.6611], ["O", "3a", 0.1532, 0.3465, 0.361], ["O", "3a", 0.3324, 0.1414, 0.3137], ["O", "3a", 0.5458, 0.3987, 0.6716]], "relaxed_in": "r²SCAN", "starting_structure": "a measured one from the Crystallography Open Database"}, "ground_state": {"method": "r²SCAN", "program": "our DFT code", "energy_above_hull_meV_per_atom": 0, "magnetic_order": "none"}, "notes_on_the_results": {"notes": ["VASP then ran HSE06 on seven of the defect's structures and on the perfect cell, with the atoms held. Those are the states that were stable in r²SCAN or might become so, and the hybrid hasn't tested any other charge. The valence-band top is the perfect cell's highest level, moved by r²SCAN's step from its k-point to the true top, and the gap of 7.2 eV is HSE06's by our DFT code.", "The study in r²SCAN has these doubts. The closed shell at a charge of −2 came out unstable beside a stable open one, from whose structure it wasn't started. So a lower form or spin of it may have been missed, and its energy and levels aren't settled. The hybrid ran only on its structures, so a level beside a charge of −2 isn't settled here either.", "As the Fermi level rises through the gap, the defect's charge seems to go from +2 to 0, then −1, then −4. (+2/0) lies 1.38 eV above the valence-band top and 5.79 eV below the conduction-band bottom. It takes more than one electron at once (negative U), and there the charge +1 lies 0.23 eV higher. (0/−1) lies 2.29 eV above the valence-band top and 4.89 eV below the conduction-band bottom. (−1/−4) isn't settled, and came out 3.02 eV above the valence-band top and 4.15 eV below the conduction-band bottom. It takes more than one electron at once (negative U), and there the charge −2 lies 0.14 eV higher and −3 lies 0.03 eV higher.", "Counting from the valence-band top, the study from r²SCAN's energies, in the same gap, has (+2/0) at 1.24 eV; (0/−1) at 2.28 eV; (−1/−4) at 2.95 eV. Not all of that study's levels are settled.", "At a charge of −4, one O atom nearby moves 1.2 Å away from the site, and then has 1 Si at 1.75 Å and 2 La at 2.32 to 2.44 Å. At a charge of −1, with one unpaired electron and 97% of the atoms' spin on two O, one O atom nearby moves 1.2 Å, and then has 1 O at 1.33 Å, while one other O atom moves 0.6 Å. At a charge of 0, with two unpaired electrons and 94% of the atoms' spin on two O, its 4 nearest O (at first 1.60 to 1.66 Å away) move by up to 0.2 Å outwards and 0.3 Å inwards, and two O have formed a bond of 1.22 Å. At a charge of +2, one O atom nearby moves 1.2 Å towards the site, and then has 2 O at 1.39 to 1.44 Å, while one other O atom moves 1.2 Å towards the site, and 4 atoms have between them formed 3 O–O bonds of 1.39 to 1.45 Å.", "At a charge of 0, HSE06 leaves a force of 1.8 eV/Å, net of any in the perfect cell, on an atom, so that state might gain up to some tenths of an eV by relaxing.", "HSE06 often makes so wide a gap too narrow, by a few tenths of an eV or, in the widest, by over 2 eV, so levels may lie further from one edge or both than is given, and one just inside the true gap may be missed.", "The remaining notes are on the crystal's structure and ground state.", "The crystal's relaxation moved far from the starting structure."], "on_the_method": {"known_error": "This sort of defect wasn't checked systematically, but donors' levels deeper than 0.1 eV were 0.3 eV from measured ones on average, and anion vacancies' 0.5 eV."}}, "run_times": {"this_property": ["Our DFT code, r²SCAN single point (24 atoms, 4×4×4 k-mesh): 14 s on 4 vCPUs (AMD EPYC).", "Our DFT code, HSE06 single point with band energies (24 atoms, 18 k-points, bands at 6 k-points): 1.7 min on 16 vCPUs (AMD EPYC).", "Our DFT code, r²SCAN single point with band energies (24 atoms, 81 k-points, bands at 4 k-points): 20 s on 4 vCPUs (AMD EPYC).", "Our DFT code, r²SCAN DFPT Γ-point phonons, permittivity and Born charges with their ground state (24 atoms, 4×4×4 k-mesh, further k-points of its own for the field's response): 64 s on 16 vCPUs (AMD EPYC).", "pydefect, finite-size charge corrections, 60 runs: 2 to 3 s each on 4 vCPUs, summing to 2.1 min.", "Its runs, timed or not, include those on the perfect crystal, and the semilocal search for the defect's structures."]}}